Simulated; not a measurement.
{"formula": "ScTiB4", "space_group": "Immm", "property": "relaxed structure and formation energy", "method": {"name": "r²SCAN", "program": "dft", "known_error": "On alloys and other crystals with few anions or none in our tests, it missed measured formation enthalpies by 0.05 eV per atom and volumes by 1.5% on average. Its competing phases and elements may have used any of our builds. Put on one zero, their energies agreed within 0.13 meV per atom in nine of ten, but about one magnetic run in fifty ended in another state."}, "notes": ["A learned potential took the relaxation's first steps, and DFT finished it. No distortion of lower symmetry was looked for, except any that an order of spins or orbitals brings, so the crystal may be unstable against one.", "The hull is built from a list of measured and predicted phases of these elements, in the same method. Most of those were relaxed by a learned potential and then loosely by DFT, which in a few left the potential's cell as it was.", "In our tests the cohesive energies of 22 transition metals missed by 0.4 eV per atom on average, and a compound carries its elements' errors in proportion.", "The states at the Fermi level are averaged over about 0.1 eV.", "The formation energy is relative to hcp Sc (ferromagnetic in r²SCAN, unlike the real metal; the moments lower that metal by about 40 meV per Sc atom), ω-Ti (lower in r²SCAN than its usual form) and α-rhombohedral B."], "caution": "Some of these results are doubtful; see the notes after them.", "values": {"formation_energy_eV_per_atom": -0.989, "energy_above_hull_meV_per_atom": 20, "cohesive_energy_eV_per_atom": 6.57, "band_gap_eV": 0.0, "states_at_fermi_level_per_eV_per_atom": 0.21, "unenhanced_sommerfeld_coefficient_mJ_per_K2_per_mol_of_atoms": 0.5, "density_g_per_cm3": 4.08, "volume_Å3_per_atom": 9.24, "magnetic_order": "none", "dimensions_of_bonding": 3, "is_polar": false, "nearest_neighbours_Å": {"B–B": 1.78, "Sc–B": 2.45, "Ti–B": 2.45}, "neighbours": {"Sc": "12 B (4 at 2.45 and 8 at 2.46 Å), 2 Sc at 3.08 Å and 6 Ti (4 at 3.08 and 2 at 3.38 Å)", "Ti": "12 B (8 at 2.45 and 4 at 2.46 Å), 2 Ti at 3.08 Å and 6 Sc (4 at 3.08 and 2 at 3.38 Å)", "B": "3 B at 1.78 Å, 3 Ti (2 at 2.45 and 1 at 2.46 Å) and 3 Sc (1 at 2.45 and 2 at 2.46 Å)"}, "lowest_mixture_of_other_formulas": [{"formula": "ScB2", "space_group": "P6/mmm", "share_of_atoms": 0.5, "formation_energy_eV_per_atom": -0.903, "structure_is_from": "the Materials Project"}, {"formula": "TiB2", "space_group": "P6/mmm", "share_of_atoms": 0.5, "formation_energy_eV_per_atom": -1.115, "structure_is_from": "the Materials Project"}], "energy_above_that_mixture_meV_per_atom": 20}, "structure": {"cell": {"a": 3.078, "b": 5.337, "c": 6.751}, "sites": [["Sc", "2a", 0, 0, 0], ["Ti", "2c", 0.5, 0.5, 0], ["B", "8l", 0, 0.3337, 0.2489]], "relaxed_in": "r²SCAN", "before_relaxation": {"source": "a calculated one from the Alexandria database", "space_group": "Immm", "cell": {"a": 3.08, "b": 5.351, "c": 6.755}, "sites": [["Sc", "2a", 0, 0, 0], ["Ti", "2c", 0.5, 0.5, 0], ["B", "8l", 0, 0.3339, 0.2487]]}}, "notes_on_the_results": {"notes": ["Another structure of this formula, one from OQMD in space group P6/mmm, lies 18 meV per atom below the crystal. That structure has a formation energy of −1.007 eV per atom and 9.2 Å³ per atom, and is listed with 6 atoms in its primitive cell. On its own mesh of k-points, that structure's gap is zero in r²SCAN.", "No lower state came from starting with parallel or opposed spins."]}, "run_times": {"relaxation_and_ground_state": ["The learned potential PET-MAD, first guess at the structure, which DFT may not use (6 atoms): 10 s on 4 vCPUs (AMD EPYC).", "r²SCAN single point, 8 runs: from 4 s (6 atoms, 640 k-points, light settings) to 15 s (6 atoms, 1,728 k-points) on 4 vCPUs, summing to 65 s.", "r²SCAN single point, 3 runs (12 atoms, spin-polarised, light settings): from 7 s (320 k-points) to 7 s (288 k-points) on 16 vCPUs (AMD EPYC), summing to 21 s.", "r²SCAN relaxation (6 atoms, 720 k-points, 5 steps): 10 s on 4 vCPUs (AMD EPYC).", "r²SCAN relaxation (6 atoms, 1,728 k-points, 4 steps): 8 s on 16 vCPUs (AMD EPYC).", "r²SCAN single point with band energies (6 atoms, 864 k-points, bands at 573 k-points): 8 s on 16 vCPUs (AMD EPYC).", "Together these used 16 vCPU-minutes."]}}